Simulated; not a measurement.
{"formula": "PbSn3Te4", "space_group": "Pm-3m", "property": "barrier to an ion's migration", "of": {"ion": "Sn", "charge": 2, "mechanism": "vacancy", "path": "the easiest"}, "method": {"name": "HSE06 in a supercell, on paths from nudged elastic bands in the learned potential PET-MAD", "program": "The DFT code, with UPET 0.3.1 and ASE 3.30 for the paths", "known_error": "In our tests on 21 barriers of charged defects in insulators, nearly all of them vacancies, HSE06 missed the measured one by 0.16 eV on average and was too low in 17, where r²SCAN missed by 0.13 eV."}, "notes": ["The barrier is the least energy, above the lowest form of one isolated vacancy, at which the hops that were found join into an endless path. The energy to make the vacancy, its binding to other defects, and zero-point motion are left out.", "The potential's own values and the size corrections come from structures that the learned potential PET-MAD relaxed and DFT didn't. The potential was trained on r²SCAN, and has no notion of charge.", "Each energy has its own size correction, for the strain between the defect and its periodic copies, which the potential finds in a cell of 256 atoms. By a sum over point charges, the charge's interaction with its copies makes the barrier too high by about 0.4 eV divided by the static permittivity, which wasn't calculated.", "HSE06 samples the supercell's whole zone with a mesh of 4 k-points.", "Fixed settings of the search for hops, unless a run says otherwise: BFGS relaxes the defect's forms to 0.015 eV/Å or for 150 steps, whichever comes first. A band starts with 5 to 9 images between its ends, and has springs of 1 eV/Å² and the improved tangent. FIRE moves it to 0.3 eV/Å or for 25 steps, and then, with its top image climbing and looser limits for the others, to 0.04 eV/Å or for 80 steps. A band that passes a resting place is split there. A top image that hasn't settled is then moved on its own, by BFGS. A hop is given up if its ends relax to other places, if over 0.12 eV/Å is left on its top image, or if an atom jumps over 2.2 Å between images. In a larger cell BFGS relaxes each form and saddle to 0.01 eV/Å or for 110 steps, with a saddle kept from moving along its band. Any band still running 120 minutes into the search is stopped, and so is any relaxation at 180 minutes.", "Fixed settings of DFT's correction of a hop: it takes up to 10 quasi-Newton steps, which start from the potential's force constants and move no atom over 0.2 Å. They end once the next is predicted to change the energy by under 0.02 eV, or 0.06 after the last that is allowed, and that change is added. A saddle whose first forces reach 0.15 eV/Å (rms) is also tested by a step off it, if any step is left. HSE06 takes its own such steps after the semilocal functional's, from that one's geometry and force constants wherever it has settled the cell.", "The values leave out spin–orbit coupling.", "The remaining notes are on the crystal's structure and ground state.", "Without spin–orbit coupling, the gap in r²SCAN+rVV10 of a compound of Pb, Bi or Po can be far wider than the real one, as it is in PbTe and Bi₂Te₃."], "caution": "Some of these results are doubtful; see the notes after them.", "structure": {"cell": {"a": 6.375}, "sites": [["Pb", "1a", 0, 0, 0], ["Sn", "3c", 0, 0.5, 0.5], ["Te", "1b", 0.5, 0.5, 0.5], ["Te", "3d", 0.5, 0, 0]], "relaxed_in": "r²SCAN+rVV10", "starting_structure": "an ordered model of a disordered alloy, made by putting other elements into a structure from the Materials Project or the Crystallography Open Database and relaxing it with the learned potential PET-OMat"}, "values": {"barrier_eV": 1.29, "path_crosses_the_crystal": "in all three directions", "hops_calculated_in_DFT": [{"between": "two Sn sites", "length_Å": 4.51, "direction": "along ⟨110⟩", "saddle_above_the_lowest_form_eV": 1.29}], "neighbours_of_the_moving_ion": {"at_the_limiting_saddle": "4 Te at 2.91 to 3.15 Å and 1 Pb at 3.47 Å", "nearest_other_atom_there": "Sn at 3.17 Å", "nearest_Te_there_had_they_not_moved": "2.36 to 3.13 Å", "nearest_Te_when_it_is_on_its_lattice_site": "6 at 3.19 Å"}, "size_correction_in_the_barrier_eV": 0.12, "by_the_learned_potential_alone": {"barrier_eV": 1.32, "energies_along_the_limiting_hop_without_size_correction_eV": [0.02, 0.08, 0.35, 1.05, 1.19, 1.18, 1.2, 0.98, 0.3, 0.09, 0.02], "limiting_hop_bows_by_Å": 1.1}}, "ground_state": {"method": "r²SCAN+rVV10", "program": "dft", "energy_above_hull_meV_per_atom": 5, "magnetic_order": "none"}, "notes_on_the_results": {"notes": ["The supercell has 64 atoms and repeats every 12.7 Å, with the crystal's lattice held. The vacancy is made by removing Sn²⁺, against a uniform background charge, so no polaron goes with it. The crystal's gap is too narrow to tell whether the vacancy keeps that charge, or passes some of it to the bands. The lattice is r²SCAN+rVV10's, and HSE06's own could give another barrier. Nothing is added to HSE06 for the dispersion forces that the ground state's method has. The potential has no notion of charge, so its own energies may be those of another charge.", "For comparison, r²SCAN+rVV10 by the DFT code puts the limiting saddle 1.33 eV above the same form of the vacancy, with the same correction for the cell's size, where HSE06 has 1.29.", "On the vacancy as r²SCAN+rVV10 had relaxed it, HSE06 found forces of 0.03 eV/Å (rms), so small that the gain from relaxing was only estimated. On the saddle as r²SCAN+rVV10 had relaxed it, HSE06 found forces of 0.03 eV/Å (rms), and took 2 steps, which moved atoms by up to 0.08 Å.", "To the potential this lattice is squeezed, with a mean pressure of 1.0 GPa, which can shift its own values.", "In the supercell the potential has 1.20 eV for the saddle that limits its own easiest path, and on the same structures, with no atom moved, a second potential, PET-OMat, has 1.12 eV.", "The search follows a limited number of forms and hops, and can miss a lower path. Of 3 candidate hops, 1 was followed to a saddle."]}, "run_times": {"this_property": ["HSE06 single point (8 atoms, 32 k-points): 11 s on 16 vCPUs (AMD EPYC).", "HSE06 single point, 4 runs (63 atoms, 4 k-points, charged cell): 99 s to 1.8 min each on 32 vCPUs (AMD EPYC), summing to 6.8 min.", "r²SCAN+rVV10 single point (8 atoms, 32 k-points): 4 s on 4 vCPUs (AMD EPYC).", "r²SCAN+rVV10 single point, 10 runs (63 atoms, 4 k-points, charged cell): 19 to 29 s each on 16 vCPUs (AMD EPYC), summing to 3.9 min.", "The learned potential PET-MAD, relaxations and nudged elastic bands for a vacancy's hops (63 atoms, at least 1 path, minima and saddles relaxed again with 255 atoms): 2.0 min on 16 vCPUs (AMD EPYC).", "The learned potential PET-MAD, finite-difference Hessian to precondition DFT's steps, 2 runs (63 atoms): 42 to 44 s each on 4 vCPUs (AMD EPYC).", "Together these used 5.3 vCPU-hours."]}}